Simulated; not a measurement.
{"material": "amorphous SiO₂/largely crystalline HfO₂ with an oxide layer of 75% Ac and 25% Sr", "family": "dipole layers between amorphous silica and largely crystalline hafnia", "design": {"dopant": "Ac", "codopant": "Sr", "share": 25}, "added_cations_1e14_per_cm2": {"Ac": 5.44, "Sr": 1.81}, "method": "Learned potentials made this structure. NEP89 quenched the two films, and PET-MAD relaxed them, and then, with every mass set to 25 u, melted the middle of the stack at 5000 K, held it at 3200 K for 4.5 ps, cooled it to 1400 K in 9 ps and then to 100 K, and relaxed it. r²SCAN at 500 eV (PAW, Γ point, dipole correction) then relaxed it for up to 12 steps, towards 0.12 eV/Å. Atoms tagged 0 stayed where the potentials put them, and those tagged 2 moved as one body. The undoped stacks' and crystalline oxides' values were calculated beforehand in the DFT code, with the same PAW files. A threshold shift is the vacuum step of a blank, which is the same stack with a layer of HfO₂, less this stack's.", "check_against_measurements": "This method missed its check: for six elements, differences between mean shifts were 0.32 V off, where 0.25 was allowed and predicting no change gives 0.44. That supports a large change's direction, and not its size. The other quantities are unchecked. No measured shift was compared for Ac. Measured with Sr alone, in other stacks: the most negative of five caps of unknown dose (Kirsch et al., Applied Physics Letters, 2008), whose shifts were 0.25 to 0.6 V in size (Sivasubramani et al., VLSI Symposium 2007).", "limits": "There is no silicon channel, gate metal or fixed charge, and the layer was put at the interface by hand. The potentials have no explicit long-range electrostatics. PET-MAD's energies favour large dipoles more than r²SCAN's do, so it probably exaggerates differences between layers. The slab's free faces can set its gap. The melt's height is fixed by an assumed volume for each oxide, which the added thickness mostly repeats.", "note": "This is one small glass. Its step scatters from glass to glass by 0.6 to 1.2 V, depending on the layer, so only the mean of many is a prediction. A state's shares are as the DFT code divides it among the atoms, and another division would give other shares.", "zero_of_the_shifts": "The blank only adds HfO₂ to HfO₂, which should shift nothing, yet its vacuum step lies 0.26 ± 0.05 V from that of the stack with no layer, for an unknown cause. So the zero of these shifts is unsure by about that much, and those from the blank were mostly more negative than the measured ones.", "threshold_shift_of_all_cells_V": {"mean": -0.721, "standard_error": 0.079, "cells": 128, "mean_from_the_stack_with_no_layer": -0.456}, "r2SCAN": {"vacuum_step_hafnia_less_silica_eV": 0.026, "slab_gap_eV": 4.01, "highest_filled_state_shares": {"O": 0.93, "Si": 0.0, "Hf": 0.03, "Sr": 0.01, "Ac": 0.03}, "lowest_empty_state_shares": {"O": 0.69, "Si": 0.22, "Hf": 0.02, "Sr": 0.01, "Ac": 0.07}, "threshold_shift_V": -0.8, "largest_force_left_eV_per_angstrom": 0.177, "dopants": {"Ac": {"effective_coordination_number": 5.98, "oxygen_bond_angstrom": 2.535, "share_of_its_oxygens_on_Si": 0.6, "share_of_its_oxygens_on_Hf": 0.4}, "Sr": {"effective_coordination_number": 6.49, "oxygen_bond_angstrom": 2.554, "share_of_its_oxygens_on_Si": 0.23, "share_of_its_oxygens_on_Hf": 0.77}}, "Si_O_Si_bridges": 42, "oxygens_on_one_Si": 12, "O_O_bonds": 0}, "structure_from_the_learned_potentials": {"cell_angstrom": [10.5, 10.5, 30.0], "elements": "O O O O O O Si O O O O Si O Si O O O O O O Si Si O O O Si O O Si Si O O Si O O O Si Si O O O Si O Si O Si O O O O O Si Si Si O O Si Si O Si O Si O Si O O O Si O O O Si O O O Hf O O O Hf Hf Hf O O O Hf Hf O O O O O O O O O O O Hf O O Hf O Hf O Hf O O Hf Hf O O Hf O O Hf Hf Hf O O O O O Hf Hf Hf O O O O O O Hf O O O Hf Hf O O Hf Hf O O O O O Sr O O Sr O O O Ac Ac Ac O Ac Ac O O Ac", "tags": "1000110101101101010001000110101111010011010010111001100011011011001000101211222212112122121222211111122121122121211221122221211112122112111222121111111111111111111", "positions_angstrom": [[10.432, 9.325, 15.875], [0.661, 9.747, 8.304], [6.392, 0.08, 6.039], [7.056, 6.276, 7.929], [9.655, 1.493, 12.172], [6.615, 4.542, 9.892], [3.548, 4.322, 8.551], [5.939, 8.438, 15.509], [1.014, 5.761, 5.681], [2.279, 8.39, 10.025], [9.042, 8.037, 13.075], [2.032, 4.522, 5.98], [3.549, 6.826, 11.814], [6.228, 9.383, 10.031], [0.21, 8.219, 6.186], [8.752, 2.221, 9.681], [8.786, 9.761, 7.029], [3.843, 5.346, 9.75], [6.623, 9.384, 8.454], [3.448, 2.837, 9.198], [7.683, 5.137, 8.86], [3.639, 8.273, 10.99], [4.848, 4.446, 7.582], [6.923, 8.059, 6.104], [3.56, 4.6, 5.328], [10.252, 6.382, 9.674], [5.31, 4.702, 12.004], [0.083, 6.417, 8.093], [1.692, 9.852, 9.545], [8.781, 2.547, 8.054], [7.425, 8.715, 10.931], [2.682, 4.321, 11.844], [5.842, 10.076, 15.433], [3.418, 9.401, 12.096], [0.452, 0.403, 5.926], [0.078, 3.56, 11.125], [10.4, 6.648, 6.482], [6.131, 1.59, 6.607], [1.045, 5.784, 10.442], [0.619, 10.261, 13.517], [1.228, 3.154, 5.531], [1.08, 4.699, 11.7], [7.602, 1.926, 7.166], [0.953, 1.858, 6.492], [9.767, 7.625, 10.658], [5.069, 4.354, 5.975], [8.905, 5.518, 9.851], [4.986, 8.299, 10.136], [7.904, 3.515, 11.919], [2.431, 1.623, 7.102], [10.278, 2.245, 7.546], [9.198, 2.726, 11.156], [6.882, 4.792, 11.48], [3.51, 1.493, 8.294], [5.62, 2.829, 5.655], [5.017, 1.381, 7.76], [8.372, 7.652, 11.681], [1.223, 9.924, 15.076], [8.871, 6.285, 5.996], [3.896, 5.286, 11.361], [0.864, 10.441, 10.831], [7.275, 6.494, 6.337], [7.499, 6.234, 11.87], [0.716, 0.804, 12.241], [2.263, 4.556, 7.592], [8.531, 4.134, 7.922], [5.775, 0.283, 10.655], [10.399, 9.663, 6.859], [6.222, 5.468, 5.582], [3.064, 0.186, 9.103], [5.826, 0.274, 13.965], [7.186, 9.444, 6.918], [1.844, 0.654, 15.868], [4.006, 10.324, 24.659], [3.939, 9.287, 20.863], [9.197, 8.386, 20.369], [9.242, 2.678, 22.658], [7.502, 7.884, 24.614], [7.508, 10.327, 24.662], [5.753, 3.925, 24.242], [5.58, 2.789, 20.506], [7.505, 1.267, 23.137], [5.204, 1.76, 18.844], [9.519, 1.985, 18.759], [4.004, 2.632, 24.609], [6.37, 4.372, 16.431], [4.008, 6.512, 23.136], [9.255, 0.148, 22.848], [4.566, 4.985, 17.332], [4.003, 5.075, 24.667], [9.593, 1.799, 16.131], [2.248, 2.671, 22.657], [0.508, 5.071, 24.672], [9.25, 7.925, 22.656], [5.757, 0.149, 22.845], [7.495, 9.437, 20.686], [0.558, 6.759, 20.981], [6.04, 4.635, 19.972], [2.174, 2.552, 20.56], [8.95, 9.347, 18.448], [9.342, 6.911, 18.873], [5.758, 9.177, 24.234], [5.751, 2.675, 22.654], [4.203, 5.546, 19.304], [7.503, 5.076, 24.671], [9.412, 2.791, 20.565], [8.986, 4.516, 19.608], [0.498, 2.629, 24.612], [9.252, 3.926, 24.246], [5.813, 8.33, 20.538], [5.757, 5.396, 22.852], [0.783, 3.965, 20.368], [7.505, 6.515, 23.142], [3.994, 6.732, 20.993], [7.273, 0.048, 16.096], [2.259, 9.174, 24.235], [0.509, 6.509, 23.139], [9.275, 3.399, 17.181], [3.976, 1.444, 21.054], [2.264, 7.921, 22.65], [7.498, 2.633, 24.615], [4.012, 7.882, 24.607], [9.256, 5.399, 22.86], [2.226, 8.062, 20.482], [4.005, 1.263, 23.134], [0.391, 5.578, 19.224], [2.666, 9.218, 18.58], [0.461, 1.484, 21.031], [5.509, 9.507, 18.8], [0.514, 7.88, 24.606], [7.484, 2.012, 20.823], [2.257, 5.393, 22.849], [9.256, 9.178, 24.24], [2.436, 1.526, 18.827], [3.674, 3.867, 20.217], [0.506, 10.32, 24.665], [7.485, 5.787, 19.136], [3.977, 0.138, 19.361], [7.532, 6.875, 20.874], [2.253, 0.145, 22.846], [0.504, 1.261, 23.139], [2.254, 3.925, 24.242], [0.553, 9.224, 20.262], [5.758, 7.924, 22.65], [0.614, 5.448, 13.011], [4.531, 10.443, 16.317], [5.678, 2.929, 15.259], [7.351, 0.646, 18.589], [2.317, 6.497, 18.949], [8.212, 4.025, 15.498], [3.635, 2.216, 16.616], [0.324, 4.601, 17.48], [5.65, 6.996, 18.96], [7.345, 6.113, 17.123], [0.974, 7.76, 12.835], [0.485, 0.133, 18.046], [7.899, 1.874, 14.493], [7.28, 3.427, 17.858], [4.316, 1.065, 12.297], [8.376, 8.192, 16.41], [1.99, 1.7, 12.434], [2.212, 8.625, 14.886], [3.933, 8.11, 16.839]]}, "structure_after_r2SCAN": {"cell_angstrom": [10.5, 10.5, 30.0], "elements": "O O O O O O Si O O O O Si O Si O O O O O O Si Si O O O Si O O Si Si O O Si O O O Si Si O O O Si O Si O Si O O O O O Si Si Si O O Si Si O Si O Si O Si O O O Si O O O Si O O O Hf O O O Hf Hf Hf O O O Hf Hf O O O O O O O O O O O Hf O O Hf O Hf O Hf O O Hf Hf O O Hf O O Hf Hf Hf O O O O O Hf Hf Hf O O O O O O Hf O O O Hf Hf O O Hf Hf O O O O O Sr O O Sr O O O Ac Ac Ac O Ac Ac O O Ac", "tags": "1000110101101101010001000110101111010011010010111001100011011011001000101211222212112122121222211111122121122121211221122221211112122112111222121111111111111111111", "positions_angstrom": [[9.967, 9.206, 15.638], [0.661, 9.747, 8.304], [6.392, 0.08, 6.039], [7.056, 6.276, 7.929], [9.55, 1.518, 12.08], [6.575, 4.521, 9.828], [3.548, 4.322, 8.551], [5.601, 8.266, 15.127], [1.014, 5.761, 5.681], [2.24, 8.428, 10.056], [8.911, 7.948, 13.014], [2.032, 4.522, 5.98], [3.514, 6.873, 11.79], [6.154, 9.528, 10.029], [0.21, 8.219, 6.186], [8.713, 2.213, 9.65], [8.786, 9.761, 7.029], [3.806, 5.389, 9.711], [6.623, 9.384, 8.454], [3.448, 2.837, 9.198], [7.683, 5.137, 8.86], [3.615, 8.377, 11.044], [4.848, 4.446, 7.582], [6.923, 8.059, 6.104], [3.56, 4.6, 5.328], [10.203, 6.394, 9.665], [5.258, 4.738, 11.948], [0.083, 6.417, 8.093], [1.688, 9.883, 9.55], [8.781, 2.547, 8.054], [7.37, 8.897, 10.942], [2.665, 4.316, 11.76], [5.626, 9.898, 14.979], [3.311, 9.502, 12.114], [0.452, 0.403, 5.926], [0.069, 3.551, 11.018], [10.4, 6.648, 6.482], [6.131, 1.59, 6.607], [0.979, 5.842, 10.49], [0.335, 10.189, 13.36], [1.228, 3.154, 5.531], [1.049, 4.659, 11.69], [7.602, 1.926, 7.166], [0.953, 1.858, 6.492], [9.618, 7.673, 10.527], [5.069, 4.354, 5.975], [8.905, 5.466, 9.858], [4.948, 8.399, 10.166], [7.883, 3.587, 11.834], [2.431, 1.623, 7.102], [10.278, 2.245, 7.546], [9.159, 2.779, 11.098], [6.818, 4.823, 11.414], [3.51, 1.493, 8.294], [5.62, 2.829, 5.655], [5.017, 1.381, 7.76], [8.241, 7.719, 11.592], [0.801, 9.772, 14.933], [8.871, 6.285, 5.996], [3.848, 5.342, 11.328], [0.842, 10.56, 10.762], [7.275, 6.494, 6.337], [7.34, 6.32, 11.69], [0.598, 0.822, 12.209], [2.263, 4.556, 7.592], [8.531, 4.134, 7.922], [5.672, 0.446, 10.55], [10.399, 9.663, 6.859], [6.222, 5.468, 5.582], [3.064, 0.186, 9.103], [5.829, 0.056, 13.511], [7.186, 9.444, 6.918], [1.445, 0.433, 15.78], [3.14, 10.32, 24.261], [3.104, 9.239, 20.576], [8.378, 8.337, 19.974], [8.377, 2.674, 22.26], [6.637, 7.88, 24.216], [6.642, 10.323, 24.264], [4.888, 3.921, 23.844], [4.743, 2.716, 20.108], [6.639, 1.263, 22.739], [4.368, 1.628, 18.505], [8.602, 1.887, 18.371], [3.138, 2.627, 24.211], [5.638, 4.116, 15.826], [3.143, 6.508, 22.738], [8.39, 0.144, 22.45], [3.855, 4.718, 16.909], [3.137, 5.071, 24.269], [9.276, 1.886, 15.846], [1.383, 2.667, 22.259], [-0.357, 5.067, 24.274], [8.385, 7.921, 22.258], [4.892, 0.144, 22.447], [6.626, 9.346, 20.269], [-0.312, 6.709, 20.578], [5.24, 4.507, 19.463], [1.323, 2.562, 20.182], [8.201, 9.238, 18.105], [8.472, 6.829, 18.502], [4.892, 9.172, 23.836], [4.886, 2.671, 22.256], [3.385, 5.433, 18.806], [6.638, 5.072, 24.273], [8.535, 2.72, 20.139], [8.079, 4.361, 19.031], [-0.367, 2.625, 24.214], [8.387, 3.922, 23.848], [4.955, 8.236, 20.151], [4.891, 5.392, 22.454], [-0.116, 3.915, 19.916], [6.64, 6.511, 22.744], [3.198, 6.676, 20.551], [7.029, -0.177, 15.726], [1.393, 9.169, 23.837], [-0.356, 6.505, 22.741], [8.47, 3.379, 16.82], [3.11, 1.432, 20.695], [1.399, 7.916, 22.252], [6.632, 2.629, 24.217], [3.147, 7.878, 24.209], [8.391, 5.395, 22.462], [1.404, 7.985, 20.073], [3.139, 1.258, 22.736], [-0.445, 5.544, 18.814], [1.866, 9.119, 18.277], [-0.393, 1.47, 20.632], [4.598, 9.435, 18.432], [-0.352, 7.876, 24.208], [6.624, 1.931, 20.455], [1.391, 5.389, 22.451], [8.39, 9.174, 23.842], [1.628, 1.498, 18.511], [2.849, 3.836, 19.833], [-0.359, 10.316, 24.267], [6.638, 5.75, 18.72], [3.087, 0.074, 19.087], [6.651, 6.795, 20.503], [1.388, 0.141, 22.448], [-0.361, 1.257, 22.741], [1.389, 3.921, 23.844], [-0.264, 9.167, 19.948], [4.892, 7.92, 22.252], [0.579, 5.361, 13.014], [4.29, 10.419, 15.73], [4.852, 2.823, 14.502], [6.504, 0.49, 18.126], [1.484, 6.359, 18.565], [7.533, 3.83, 15.012], [3.089, 2.086, 16.257], [-0.611, 4.767, 17.004], [4.832, 6.916, 18.498], [6.628, 5.797, 16.698], [0.857, 7.708, 12.622], [-0.302, 0.123, 17.754], [7.786, 1.583, 14.106], [6.402, 2.966, 17.15], [4.187, 1.348, 12.356], [7.969, 7.871, 16.013], [1.781, 1.778, 12.583], [1.78, 8.479, 14.707], [3.518, 8.178, 16.511]]}, "run_times": ["melt and quench of 2 cells with the learned potential PET-MAD, 64 runs (163 atoms): 2,123 to 6,211 s each on 4 vCPUs (AMD EPYC, Intel Xeon).", "r²SCAN relaxation, 128 runs (163 atoms): 343 to 2,501 s each on 16 vCPUs (AMD EPYC, Intel Xeon).", "HSE06 single point, 4 runs (163 atoms): 776 to 2,224 s each on 16 vCPUs (AMD EPYC, Intel Xeon)."]}